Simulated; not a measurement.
{"formula": "Co5CuGa6", "space_group": "P2/m", "property": "orbital make-up of the electronic states", "method": {"name": "r²SCAN, with Löwdin's projections of the states", "program": "our DFT code", "known_error": "In our tests on 61 crystals, our DFT code and VASP agreed within 0.05 eV on a centre and 1 point on a share nine times in ten, but another choice of orbitals often changes a share by 10 to 60% of itself, and typically moves a centre by 0.1 eV, or by 0.3 for an early metal's d and 0.7 for a metal's p."}, "notes": ["Our DFT code projects the states on free atoms' orbitals, made orthogonal by Löwdin's method, and our own script averages over energy, so counts and shares are approximate.", "A shell's centre is the mean energy of the middle 80% of its filled states, over all its element's atoms, and its marks are the means around their 10% and 90% points. Its count includes its share of the bonds, so a formally empty shell has one too.", "Energies are from the Fermi level, and states are counted down to −12 eV, or −17 for Ga 4s and Ga 4p. A shell may have gaps between its marks, so its centre is a mean and needn't be a level. Weight in a distant band can pull a mark far out, and the centre too.", "Densities of states are of both spins, and are converged to about 5%, except beside narrow peaks and in dips. Those at the Fermi level are averaged over about 0.1 eV, so beside a steep edge they take in its tail.", "The rest of the states lies in shells that aren't named, such as most elements' outer s, or in no orbital, as between the atoms. Most metals' empty p shells aren't projected on, so their neighbours' counts and shares take in part of that weight.", "The remaining notes are on the crystal's structure and ground state.", "r²SCAN puts the magnetic metals Cr, Fe and Co too low in energy beside many of their compounds, so one that has been made can seem unstable, most of all where that element is among its competing phases.", "r²SCAN can give a metal moments that are too large, or that the real one lacks, and can choose the wrong order."], "caution": "The crystal's structure or ground state is in some doubt; see the notes after the results.", "values": {"filled_shells": {"Co 3d": {"electrons_per_atom": 8.0, "centre_eV": -1.99, "lower_mark_eV": -4.0, "upper_mark_eV": -0.8}, "Cu 3d": {"electrons_per_atom": 9.7, "centre_eV": -4.1, "lower_mark_eV": -5.3, "upper_mark_eV": -2.7}, "Ga 4s": {"electrons_per_atom": 1.0, "centre_eV": -7.9, "lower_mark_eV": -11.0, "upper_mark_eV": -4.1}, "Ga 4p": {"electrons_per_atom": 2.4, "centre_eV": -4.75, "lower_mark_eV": -9.4, "upper_mark_eV": -1.5}}, "states_at_the_fermi_level_per_eV_per_atom": 0.31, "mean_states_per_eV_per_atom_in_ranges_from_the_fermi_level": {"−1.5 to 0 eV": 0.91, "−0.3 to 0 eV": 0.33, "0 to 0.3 eV": 0.34, "0 to 1.5 eV": 0.42}, "shares_at_the_fermi_level_percent": {"Co 3d": 65, "Ga 4p": 22, "Ga 4s": 3, "Cu 3d": 3, "the rest": 7}, "states_at_the_fermi_level_per_eV_per_atom_of_its_element": {"Co 3d": 0.49, "Cu 3d": 0.11, "Ga 4s": 0.019, "Ga 4p": 0.13}}, "structure": {"cell": {"a": 4.038, "b": 5.849, "c": 6.331, "beta": 106.53}, "sites": [["Co", "1a", 0, 0, 0], ["Co", "2m", 0.3328, 0, 0.6716], ["Co", "2n", 0.3331, 0.5, 0.6738], ["Cu", "1b", 0, 0.5, 0], ["Ga", "2j", 0.5, 0.2426, 0], ["Ga", "4o", 0.1734, 0.2458, 0.3411]], "relaxed_in": "r²SCAN", "starting_structure": "a calculated one from the Alexandria database"}, "ground_state": {"method": "r²SCAN", "program": "our DFT code", "energy_above_hull_meV_per_atom": 37, "magnetic_order": "antiferromagnetic", "kind_of_order_is_decided_in_this_method": false}, "notes_on_the_results": {"notes": ["Within 1.5 eV of the Fermi level the density of states, per eV and atom and averaged over about 0.1 eV, is highest (1.69) at the lower end of that range. Within 1.5 eV of the Fermi level it is lowest (0.22) at the upper end of that range.", "The remaining notes are on the crystal's structure and ground state.", "The magnetic order is undecided, since the lowest states are too close to rank with confidence."]}, "run_times": {"this_property": ["Our DFT code, r²SCAN single point with density of states (24 atoms, 180 k-points, 1,089-point k-mesh for the density of states, spin-polarised): 15 min on 16 vCPUs (AMD EPYC)."]}}